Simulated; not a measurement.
{"formula": "Mg2HgCdS4", "space_group": "I-42m", "property": "point defect", "of": {"defect": "interstitial H"}, "method": {"name": "HSE06 supercell at one k-point, with the atoms held where r²SCAN left them after a search in PBEsol, and corrected for its size", "program": "VASP 6.6.1, with our DFT code for the band gap and the permittivities, and pydefect 0.10.1 for the correction"}, "notes": ["Charges from +1 to −1 were calculated, in a supercell of 48 atoms whose images lie 10.8 Å apart. There, at one mean-value k-point, away from Γ, VASP relaxed nine defect structures with PBEsol, and then, with r²SCAN, the best at each charge that the defect held. A relaxation stops, often at its first step in the second functional, once it is predicted to gain under 4 meV more in the first or 8 meV in the second, and that gain is counted. One that runs out of steps may have up to 50 meV left. The size correction (after Kumagai and Oba) uses a static permittivity of 8.8 to 9.6 by axis.", "VASP then ran HSE06 on four of the defect's structures and on the perfect cell, with the atoms held. Those are the states that were stable in r²SCAN or might become so, and the hybrid hasn't tested any other charge. The valence-band top is the perfect cell's highest level, moved by r²SCAN's step from its k-point to the true top, and the gap of 2.6 eV is HSE06's by our DFT code. These values leave out spin–orbit coupling, which hardly changes the ground state's gap.", "Only its likeliest places were calculated, so a lower one may have been missed. Only the nearest neighbours are listed, so longer bonds may be left out.", "The remaining notes are on the crystal's structure and ground state.", "The gap in r²SCAN is typically 20 to 30% too narrow, by our tests."], "caution": "Some of these results are doubtful; see the notes after them.", "structure": {"cell": {"a": 5.799, "c": 11.475}, "sites": [["Mg", "4d", 0, 0.5, 0.25], ["Hg", "2a", 0, 0, 0], ["Cd", "2b", 0, 0, 0.5], ["S", "8i", 0.2479, 0.2479, 0.3673]], "relaxed_in": "r²SCAN", "starting_structure": "a calculated one from the Alexandria database"}, "values": {"host_band_gap_eV": 2.58, "stable_charges": null, "transition_levels": [{"charges": "+1/-1", "above_valence_band_eV": null, "below_conduction_band_eV": null}]}, "ground_state": {"method": "r²SCAN", "program": "our DFT code", "energy_above_hull_meV_per_atom": 27, "magnetic_order": "none"}, "notes_on_the_results": {"notes": ["As the Fermi level rises through the gap, the defect's charge seems to go from +1 to −1. (+1/−1) isn't settled: at a charge of 0, the study in r²SCAN, with self-interaction taken out, traps its electron, and the hybrid binds it less than that study does, and by under 0.6 eV if at all, on a structure from that study. Whatever that state's energy, the charges +1 and −1 cross 2.35 eV above the valence-band top and 0.23 eV below the conduction-band bottom, so the donor level is at least that deep. The charge of −1 may not be stable at all, since the state at a charge of 0 may lie lower.", "Counting from the valence-band top, the study from r²SCAN's energies, in the same gap, has (+1/0) at 2.19 eV; (0/−1) at 2.32 eV. That study's energy at a charge of 0 isn't plain r²SCAN's, whose self-interaction tends to spread a carrier. The trapped electron's energy is taken from its orbital, as calculated in the same structure without that carrier. Not all of that study's levels are settled.", "At a charge of +1, it has 1 S at 1.35 Å. At a charge of −1, it has 2 Mg at 2.00 to 2.02 Å and 1 Cd at 2.19 Å.", "With self-interaction taken out, the study in r²SCAN traps an electron 0.39 eV from the conduction-band bottom, at a charge of 0. Methods can differ by half an eV or more on such a carrier, even on one structure.", "These further numbers aren't settled. A state at a charge of 0 isn't counted, since a carrier is bound less than in r²SCAN with its self-interaction taken out. If it is counted, then by HSE06's own states, at +1, 0 and −1, (+1/0) lies 0.15 eV inside the conduction band.", "HSE06 often makes so wide a gap too narrow, by a few tenths of an eV or, in the widest, by over 2 eV, so levels may lie further from one edge or both than is given, and one just inside the true gap may be missed."], "on_the_method": {"known_error": "This sort of defect wasn't checked systematically, but donors' levels deeper than 0.1 eV were 0.3 eV from measured ones on average, and anion vacancies' 0.5 eV."}}, "run_times": {"this_property": ["Our DFT code, r²SCAN single point (8 atoms, 75 k-points): 7 s on 4 vCPUs (AMD EPYC).", "Our DFT code, HSE06 single point with band energies (8 atoms, 75 k-points, bands at 1 k-point): 42 s on 16 vCPUs (AMD EPYC).", "Our DFT code, r²SCAN single point with band energies (8 atoms, 5×5×5 k-mesh, bands at 4 k-points): 7 s on 4 vCPUs (AMD EPYC).", "Our DFT code, r²SCAN DFPT Γ-point phonons, permittivity and Born charges with their ground state (8 atoms, 75 k-points, further k-points of its own for the field's response): 22 s on 16 vCPUs (AMD EPYC).", "pydefect, finite-size charge corrections, 14 runs: 2 to 4 s each on 4 vCPUs (AMD EPYC), summing to 48 s.", "Its runs, timed or not, include those on the perfect crystal, and the semilocal search for the defect's structures."]}}